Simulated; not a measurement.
{"formula": "HfB", "space_group": "Pnma", "property": "orbital make-up of the electronic states", "method": {"name": "r²SCAN, with Löwdin's projections of the states", "program": "our DFT code", "known_error": "In our tests on 61 crystals, our DFT code and VASP agreed within 0.05 eV on a centre and 1 point on a share nine times in ten, but another choice of orbitals often changes a share by 10 to 60% of itself, and typically moves a centre by 0.1 eV, or by 0.3 for an early metal's d and 0.7 for a metal's p."}, "notes": ["Our DFT code projects the states on free atoms' orbitals, made orthogonal by Löwdin's method, and our own script averages over energy, so counts and shares are approximate.", "A shell's centre is the mean energy of the middle 80% of its filled states, over all its element's atoms, and its marks are the means around their 10% and 90% points. Its count includes its share of the bonds, so a formally empty shell has one too.", "Energies are from the Fermi level, and states are counted down to −17 eV. A shell may have gaps between its marks, so its centre is a mean and needn't be a level. Weight in a distant band can pull a mark far out, and the centre too.", "Densities of states are of both spins, and are converged to about 5%, except beside narrow peaks and in dips. Those at the Fermi level are averaged over about 0.1 eV, so beside a steep edge they take in its tail.", "The rest of the states lies in shells that aren't named, such as most elements' outer s, or in no orbital, as between the atoms. Most metals' empty p shells aren't projected on, so their neighbours' counts and shares take in part of that weight.", "These states are calculated without spin–orbit coupling, which would split Hf 5d."], "values": {"filled_shells": {"Hf 5d": {"electrons_per_atom": 2.9, "centre_eV": -2.28, "lower_mark_eV": -6.8, "upper_mark_eV": -0.4}, "B 2p": {"electrons_per_atom": 2.6, "centre_eV": -3.32, "lower_mark_eV": -7.4, "upper_mark_eV": -1.3}}, "states_at_the_fermi_level_per_eV_per_atom": 0.37, "mean_states_per_eV_per_atom_in_ranges_from_the_fermi_level": {"−1.5 to 0 eV": 0.57, "−0.3 to 0 eV": 0.44, "0 to 0.3 eV": 0.35, "0 to 1.5 eV": 0.26}, "shares_at_the_fermi_level_percent": {"Hf 5d": 84, "B 2p": 11, "the rest": 5}, "states_at_the_fermi_level_per_eV_per_atom_of_its_element": {"Hf 5d": 0.62, "B 2p": 0.084}}, "structure": {"cell": {"a": 6.522, "b": 3.218, "c": 4.921}, "sites": [["Hf", "4c", 0.1779, 0.25, 0.1253], ["B", "4c", 0.0292, 0.25, 0.5944]], "relaxed_in": "r²SCAN", "starting_structure": "a calculated one from the Alexandria database"}, "ground_state": {"method": "r²SCAN", "program": "our DFT code", "energy_above_hull_meV_per_atom": 14, "magnetic_order": "none"}, "notes_on_the_results": {"notes": ["Within 1.5 eV of the Fermi level the density of states, per eV and atom and averaged over about 0.1 eV, is highest (0.93) at −1.40 eV. It stays above half of that from −2.33 to −1.18 eV. Within 1.5 eV of the Fermi level it is lowest (0.17) at +1.15 eV."]}, "run_times": {"this_property": ["Our DFT code, r²SCAN single point with density of states (8 atoms, 462 k-points, 2,800-point k-mesh for the density of states): 19 s on 16 vCPUs (AMD EPYC)."]}}